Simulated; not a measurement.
{"formula": "VNi4Al3", "space_group": "P4/mmm", "property": "magnetic ordering temperature, exchange couplings and magnons", "method": {"name": "r²SCAN linear response, with a classical Monte Carlo", "program": "The DFT code and UppASD 6.0.2"}, "notes": ["The spins are turned slightly, with all the electrons free to relax, and the energy is mapped on E = −Σ J e·e over pairs of unit vectors, so a positive J favours parallel spins.", "The Curie–Weiss temperature is much rougher than an ordering temperature, and can have the wrong sign where couplings compete.", "A coupling's neighbours are the number of such pairs that an atom of its first site has, on average."], "caution": "Some of these results are doubtful; see the notes after them.", "values": {"neel_temperature_K": 73, "mean_field_temperature_K": 95, "curie_weiss_temperature_K": -104, "model_keeps_the_order": true, "magnon_bandwidth_meV": 83, "fastest_magnon_speed_km_per_s": 31, "mean_spins_with_what_they_induce_μB": {"V": 0.78}, "chief_couplings": [{"pair": "V–V", "distance_Å": 4.1, "neighbours": 4, "spins": "opposed", "J_meV": -3.67}, {"pair": "V–V", "distance_Å": 5.64, "neighbours": 2, "spins": "parallel", "J_meV": -0.37}, {"pair": "V–V", "distance_Å": 6.98, "neighbours": 8, "spins": "opposed", "J_meV": -1.27}, {"pair": "V–V", "distance_Å": 8.2, "neighbours": 4, "spins": "parallel", "J_meV": 0.82}, {"pair": "V–V", "distance_Å": 9.17, "neighbours": 8, "spins": "opposed", "J_meV": -0.35}, {"pair": "V–V", "distance_Å": 9.96, "neighbours": 8, "spins": "parallel", "J_meV": -0.42}, {"pair": "V–V", "distance_Å": 11.29, "neighbours": 2, "spins": "parallel", "J_meV": -0.42}]}, "structure": {"cell": {"a": 4.101, "c": 5.644}, "sites": [["V", "1a", 0, 0, 0], ["Ni", "4i", 0, 0.5, 0.2409], ["Al", "1b", 0, 0, 0.5], ["Al", "1c", 0.5, 0.5, 0], ["Al", "1d", 0.5, 0.5, 0.5]], "relaxed_in": "r²SCAN", "starting_structure": "a calculated one from the Alexandria database"}, "ground_state": {"method": "r²SCAN", "program": "dft", "energy_above_hull_meV_per_atom": 30, "magnetic_order": "antiferromagnetic", "kind_of_order_is_decided_in_this_method": false}, "notes_on_the_results": {"notes": ["The state that began with all its spins parallel has lost its moments, and lies 3.5 meV per spin above this order in r²SCAN, which is far less than parallel spins do in the model. So its spins don't follow the model, and none of these values can be relied on.", "In this calculation it is a metal.", "All of one atom's couplings add up to: V +24.7 meV. In such a sum each counts as positive where it favours this order. The model fades them out between 12 and 24 Å, and each sum is of the faded ones, though the chief couplings are given whole. In the model, parallel spins lie 26 meV per spin above this order, with the structure held.", "In the model this order is stable against every small turn, so no spiral, canting or other order lies lower.", "Moments this small change their size as they turn, which the model leaves out, so the temperatures may be wrong by a factor of two or more.", "The magnons are from linear spin-wave theory without anisotropy. The long waves' speed in the slowest direction couldn't be settled. The higher magnons would be broadened by the electrons' spin flips. The model holds these small moments at a fixed size, so its magnons may be far off.", "The response is on a k-mesh of 432 points, with a smearing of 0.1 eV.", "A metal's distant couplings converge slowly. In our test on 142 metals of up to 16 atoms, by the force theorem, a k-mesh 1.5 times as fine, with the couplings faded out by 36 Å, changed the mean-field temperature by a median 1%. It changed those stiffnesses and magnon speeds that we would give as values by a median 3%, and one in ten by over 14%, and it reversed the order's stability against small turns in 9 of the metals.", "The remaining notes are on the crystal's structure and ground state.", "The magnetic order is undecided, since the lowest states are too close to rank with confidence. Only some starts reach its moments, and DFT often gives such a metal moments that the real one lacks, so this one's may not be real."]}, "run_times": {"this_property": ["r²SCAN single point (16 atoms, 5×5×5 k-mesh, spin-polarised, light settings): 13 s on 4 vCPUs (AMD EPYC).", "r²SCAN single point with exchange couplings (16 atoms, 432 k-points, spin-polarised): 7.2 min on 8 vCPUs (Intel Xeon).", "UppASD, classical Heisenberg Monte Carlo temperature scan with the model's ground state and spin waves (2 spins and 620 couplings per cell, supercells of some thousands of spins): 3.9 min on 2 vCPUs (AMD EPYC).", "Together these used 66 vCPU-minutes."]}}